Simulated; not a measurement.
{"fragment": "CH4", "formula": "CH4", "face": "W(110)", "about": "Part of a network of reactions for the thermal atomic layer deposition of W on itself. The slab was cut from the crystal at rev-vdW-DF2's lattice (a = 3.172 Å), and is 6.7 Å thick, with its lowest 50% of atoms held. In rev-vdW-DF2's tests of this slab with Cl, CO and an adatom, a finer k-mesh than the energies' moved an energy of adsorption by up to 0.04 eV (2.1%), a wider cell (where the site was the same) by 0.010 eV (0.5%), and more held layers by 0.02 eV (0.8%), where the percentages are of those energies' mean size.", "method": "Plane-wave PAW DFT. rev-vdW-DF2 made the structures and vibrations, from starts that learned potentials proposed, and r²SCAN+rVV10, optB88-vdW and RPBE are single points on those structures. optB88-vdW is close kin to rev-vdW-DF2, so their agreement shows little, and RPBE has no dispersion, so it binds large fragments too weakly. A star marks what is adsorbed. Each fragment is alone in its cell on a clean face, where a film that grows is crowded and rough. Energies are electronic, with no zero-point energy unless they say so. The slab is W64, with its lowest 32 atoms held, in a cell of 1.14 nm² by 25 Å, with a dipole correction. Its k-mesh is 3×3 for structures and 3×3 for energies, which are extrapolated from a Gaussian smearing of 0.2 eV. Each energy had a search for lower electronic states. rev-vdW-DF2's also tested for a magnet, and the other methods have spin only where it found one. Free molecules and solids were relaxed in rev-vdW-DF2 too, in cells and meshes of their own, and each method has one cutoff for them and the slab. Atoms count as bonded within 1.22 times the sum of their covalent radii plus 0.1 Å, and hollows of different stacking aren't told apart. Wavenumbers are with the slab held still, so by the reduced mass the stretch of a bond to one of its atoms is too low, by up to about half where that atom is much the lighter.", "search": "The learned potential PET-MAD relaxed 32 starts, which were made by docking it at random sites. It then tried 16 changes to the lowest. Another learned potential relaxed 96 more starts. DFT relaxed 3 of the proposed structures.", "known_errors": ["Against 9 binding energies of H, O and small molecules on Ru, Rh and Ir, derived from measurements, the mean absolute error was 0.33 eV (29% of the mean size) in rev-vdW-DF2, 0.49 (43%) in r²SCAN+rVV10, 0.33 (29%) in optB88-vdW and 0.29 (25%) in RPBE. In rev-vdW-DF2, all of them were too strong. RPBE's error is mostly that of NH₃ and two alkanes, which it binds too weakly or not at all. In rev-vdW-DF2, 7 differences between them of over 0.2 eV (0.61 on average) were 25% off, and 100% had the right sign. So rev-vdW-DF2 missed our pass mark (0.2 eV and 25%, with differences under 50% off and 85% right in sign). Trends between faces are barely tested. No measured case had a halogen, a precursor or a large ligand, or was on Mo or a compound.", "A random 75 early fragments were searched again, about three times as hard and from another seed. In rev-vdW-DF2 that found a state over 0.1 eV lower (3% of a mean formation energy) in 6 of them, by at most 0.8 eV. The larger ones among them had had about 50 to 65 starts on PET-MAD, where later ones have 112."], "adsorption_energy_eV": {"reaction": "CH4(g) → CH4*", "rev-vdW-DF2": -0.12, "r²SCAN+rVV10": -0.15, "optB88-vdW": -0.15, "RPBE": 0.07, "range": "0.22 eV, 180% of their mean size (0.03 eV without RPBE)", "signs": "differ, but only by RPBE's"}, "desorption": {"about": "Whole, by detailed balance with an ideal gas, assuming that every collision sticks with no barrier, on 15 sites a nm². It may react sooner. The adsorbate's atoms vibrate harmonically on a rigid slab, with imaginary modes and those under 50 cm⁻¹ raised to that, which understates the entropy of what is loosely bound.", "°C": [200, 300, 400], "rev-vdW-DF2_zero_point_change_on_adsorbing_eV": 0.01, "free_energy_of_adsorption_at_10_Pa_eV": {"rev-vdW-DF2": [0.66, 0.8, 0.95], "r²SCAN+rVV10": [0.62, 0.77, 0.91], "optB88-vdW": [0.62, 0.77, 0.91]}, "log10_rate_constant_per_s": {"rev-vdW-DF2": [11.3, 11.3, 11.3], "r²SCAN+rVV10": [11.0, 11.0, 11.1], "optB88-vdW": [10.9, 11.0, 11.0], "range": [0.4, 0.3, 0.3]}, "unbound_at_this_structure_or_too_weakly_bound_for_a_rate_in": ["RPBE"]}, "in_rev-vdW-DF2": {"bonded": "no bond to the slab", "bonds_to_the_slab_Å": "none, and the nearest contact is 3.08 Å", "own_bonds_Å": {"C1–H2": 1.1, "C1–H3": 1.1, "C1–H4": 1.1, "C1–H5": 1.1}, "bader_charge_e": -0.03, "bader_charges_e": {"C1": -0.01, "H2": -0.02, "H3": -0.0, "H4": 0.01, "H5": -0.0}, "work_function_eV": {"clean": 5.02, "with_it": 4.93}, "largest_move_of_a_slab_atom_Å": 0.0, "wavenumbers_cm-1": "32i 27 49 55 70 101 1275 1283 1286 1491 1500 2923 3014 3051 3054", "structure_Å": "C1 0.00 0.00 3.78; H2 0.81 0.17 3.05; H3 -0.34 -1.04 3.71; H4 0.38 0.20 4.79; H5 -0.84 0.68 3.56"}, "run_times": ["a search for a fragment's poses with the learned potential PET-MAD (69 atoms): 80 s on 16 vCPUs (AMD EPYC).", "relaxations with a learned potential, and not DFT (69 atoms): 8 s on one shared H100.", "rev-vdW-DF2 relaxation of a slab, 4 runs (64 to 69 atoms): 78 to 565 s each on 16 vCPUs (AMD EPYC, Intel Xeon).", "rev-vdW-DF2 single point on a slab, with a search for lower electronic states, 3 runs (64 to 69 atoms): 122 to 405 s each on 16 vCPUs (AMD EPYC, Intel Xeon).", "r²SCAN+rVV10 single point on a slab, with a search for lower electronic states, 2 runs (64 to 69 atoms): 150 to 151 s each on 16 vCPUs (AMD EPYC).", "optB88-vdW single point on a slab, with a search for lower electronic states, 2 runs (64 to 69 atoms): 45 to 92 s each on 16 vCPUs (AMD EPYC, Intel Xeon).", "RPBE single point on a slab, with a search for lower electronic states, 2 runs (64 to 69 atoms): 29 to 40 s each on 16 vCPUs (AMD EPYC).", "rev-vdW-DF2 force constants of an adsorbate by finite differences in the DFT code (69 atoms): 1,028 s on 16 vCPUs (AMD EPYC)."]}